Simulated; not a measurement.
{"property": "core-level binding energies and their shifts (XPS)", "surface": "Ru(0001), with a quarter layer of O in hcp hollows (2×2)", "species": "Ru(dmbd)(CO)3 (tricarbonyl(2,3-dimethylbutadiene)ruthenium), adsorbed whole. Its Ru is bonded to 3 Ru of the surface; 3 of its C are each bonded to 3 Ru of the surface; 3 of its O are each bonded to 1 Ru of the surface.", "structure_from": "r²SCAN+rVV10 in our DFT code relaxed it, after a search with a learned potential. It's the lowest structure found in which the adsorbate stays whole, but the search also met a lower product of a reaction. In that functional it lies at -3.73 eV from the clean slab and the free adsorbate.", "series": ["Core levels after adsorption of compounds of Ru on Ru(0001), with a quarter layer of O in hcp hollows (2×2), changing the ligands", "Core levels after adsorption of Ru(dmbd)(CO)3 on metals with adsorbed O, changing the metal, with its usual cover of O", "Core levels after adsorption of Ru(dmbd)(CO)3 on the metals, nitrides and oxides that meet in selective deposition, changing the surface", "Core levels after adsorption of Ru(dmbd)(CO)3 on Ru(0001), changing how the surface is ended"], "slab": "The slab was cut from the bulk crystal, with 4 atomic layers. The lowest 2 are held at the bulk's places. Here its cell has 65 Ru, 7 O, 9 C and 10 H in all, on 1.01 nm², which makes 0.99 of the added species per nm².", "definition": "A binding energy is the energy that takes one electron out of that atom's core shell, with the other electrons relaxed and the nuclei held, as in the main line of an X-ray photoelectron spectrum (XPS). It counts from the Fermi level. For a shift from a gas, the clean face's work function is added. A shift is this line less the other, so that a positive one is a higher binding energy. Its initial-state part is the change in the depth of the shell's Kohn–Sham level without a hole, and its final-state part is the rest, which is negative where the hole is better screened. Satellites, multiplets and vibrations are left out.", "method": "Plane-wave PAW DFT in VASP 6.6.1, in r²SCAN, RPBE and PBEsol, all on that one structure, with a cutoff of 450 eV, real-space projectors, Gaussian smearing of 0.15 eV, a shifted 3×3 mesh, and the Coulomb kernel cut off across the vacuum. The PAW files are Ru, O, C and H. Each energy is the difference of two self-consistent total energies, with and without the hole (ΔSCF). The hole is spherical and has no spin, and the rest of the core is frozen. The runs have no spin. The electron goes to the Fermi level. Our own classical correction, for a charge and its mirror image with the calculated dipole, takes out the repulsion of the hole's periodic images. Charges are Bader's, from critic2, and count the hole's own. They're only a rough guide to a shift, since a hole makes its atom's basin swell, and the border between two atoms of one element moves easily. So a species' gain of Bader electrons overstates what the hole draws from the slab, most of all where its atom is bonded to the surface. A bond here is a distance within about 0.4 Å of the sum of two covalent radii.", "scale": "The calculation gives only differences, so each functional is made to match one measured line of each element, which no shift depends on: Ru 3d5/2 at 280 eV from the Fermi level in ruthenium (as given by the X-Ray Data Booklet); O 1s at 539.9 eV in H2O gas (as given by Ozaki et al., 2016); C 1s at 290.84 eV in CH4 gas (as given by Wang and Chong, 2025).", "known_errors": "Our lab check was on faces of metals, clean and with atoms or small molecules. r²SCAN missed 19 measured shifts of the substrate's own top atoms by 0.07 eV on average, or 20% of their mean size (RPBE by 0.06 eV and PBEsol by 0.06 eV), and by 0.1 at most, and had the right sign in 15 of the 15 of 0.2 eV or more. It missed 34 binding energies by 0.20 eV on average, or 0.05% (RPBE by 0.26 eV and PBEsol by 0.27 eV), and by 0.7 at most. In a change of those from one species or surface to another it missed by 0.29 eV, or 23% of the changes' mean size. That met our own marks. It had no case like this one, with such a species on this sort of substrate, so these values' errors may be larger. A transition metal's own line in a compound is less sure: r²SCAN missed 6 measured shifts of Ti, Cr, Fe and Co between gases by 0.45 eV on average, or 18% (HSE06 by 0.30 eV). On the molecules by which we chose the PAW files, r²SCAN's shifts differed on average from those of all-electron PySCF, whose whole core relaxes, by 0.34 eV for Ru (5%; 3 molecules; 0.07 eV in the final-state part alone), 0.03 eV for O (2%; 8 molecules; 0.05 eV in the final-state part alone) and 0.05 eV for C (1%; 10 molecules; 0.03 eV in the final-state part alone). In tests on Al, Cu or Ru, a line moved by 0.02 eV on average and 0.07 at most with the holes twice as far apart, at the same coverage (6 holes, in PBEsol); by 0.01 eV on average and 0.02 at most with a finer k-mesh (6 holes, in PBEsol); by 0.04 eV on average and 0.14 at most with a cutoff of 600 eV and exact projectors (6 holes, in r²SCAN). At the top of a tall species the holes' distance moved one by 0.11 eV. No thicker slab of a metal was tested. No shift of a surface species from a free molecule was checked against measurements, and such a one also has the error of the face's vacuum level. The lines are for this coverage, and include the field of the species in the other cells. In three PBEsol tests outside metals, a quarter of the coverage moved a line by 0.14 to 0.37 eV, or 14 to 27% of the species' change to the vacuum level. A line also depends on its structure: bonds 0.02 Å shorter moved one molecule's Hf 4f by 0.22 eV.", "substrate": {"about": "Its own lines are of a hole in a supercell of 96 atoms of the bulk crystal, at the slab's calculated lattice. The scales' crystals have lattices of their own, so even a pure metal's line can differ a little from the one that sets its scale.", "binding_energy_eV": {"Ru 3d5/2": {"r²SCAN": 279.99, "RPBE": 280.0, "PBEsol": 279.99}}, "clean_face's_work_function_eV": {"r²SCAN": 5.21, "RPBE": 5.02, "PBEsol": 5.3}, "work_function_with_the_species_in_r²SCAN_eV": 4.2}, "lines": [{"line": "Ru 3d5/2", "atom": "Ru1", "which_is": "Ru in Ru(dmbd)(CO)3, bonded to 7 C, and to 3 Ru of the surface", "atoms_like_it_with_itself": 1, "bond_lengths_ang": {"C": "1.95 to 2.22", "surface Ru": [2.72, 2.72, 2.74]}, "height_over_the_clean_face's_outermost_heavy_atom_ang": 1.3, "binding_energy_eV": {"r²SCAN": 280.73, "RPBE": 280.7, "PBEsol": 280.62}, "shifts": [{"from": "the substrate's own line", "eV": {"r²SCAN": 0.73, "RPBE": 0.7, "PBEsol": 0.63}, "initial-state_part_in_r²SCAN_eV": 0.22, "final-state_part_in_r²SCAN_eV": 0.51}, {"from": "free Ru(dmbd)(CO)3's Ru bonded to 7 C", "eV": {"r²SCAN": -1.47, "RPBE": -1.49, "PBEsol": -1.29}, "initial-state_part_in_r²SCAN_eV": 0.93, "final-state_part_in_r²SCAN_eV": -2.4}], "in_r²SCAN": {"bader_charge_without_and_with_the_hole_e": [0.71, 0.3], "species'_gain_of_bader_electrons_with_the_hole": 0.95, "correction_for_the_hole's_images_already_included_eV": -0.01}}, {"line": "O 1s", "atom": "O2", "which_is": "O in Ru(dmbd)(CO)3, bonded to C, and to Ru of the surface", "atoms_like_it_with_itself": 3, "bond_lengths_ang": {"C": [1.24], "surface Ru": [2.14]}, "height_over_the_clean_face's_outermost_heavy_atom_ang": 0.9, "binding_energy_eV": {"r²SCAN": 531.11, "RPBE": 531.11, "PBEsol": 531.27}, "shifts": [{"from": "free Ru(dmbd)(CO)3's O bonded to C", "eV": {"r²SCAN": -2.84, "RPBE": -2.85, "PBEsol": -2.6}, "initial-state_part_in_r²SCAN_eV": 0.11, "final-state_part_in_r²SCAN_eV": -2.95}], "in_r²SCAN": {"bader_charge_without_and_with_the_hole_e": [-1.12, -0.74], "species'_gain_of_bader_electrons_with_the_hole": 0.85, "range_of_the_like_atoms'_initial-state_shifts_from_this_one_eV": [0.0, 0.08], "correction_for_the_hole's_images_already_included_eV": 0.0}}, {"line": "C 1s", "atom": "C3", "which_is": "C in Ru(dmbd)(CO)3, bonded to O and Ru, and to 3 Ru of the surface", "atoms_like_it_with_itself": 3, "bond_lengths_ang": {"O": [1.24], "Ru": [2.0], "surface Ru": [2.17, 2.19, 2.22]}, "height_over_the_clean_face's_outermost_heavy_atom_ang": 0.5, "binding_energy_eV": {"r²SCAN": 285.45, "RPBE": 285.45, "PBEsol": 285.65}, "shifts": [{"from": "free Ru(dmbd)(CO)3's C bonded to O and Ru", "eV": {"r²SCAN": -2.35, "RPBE": -2.23, "PBEsol": -2.04}, "initial-state_part_in_r²SCAN_eV": 0.8, "final-state_part_in_r²SCAN_eV": -3.15}], "in_r²SCAN": {"bader_charge_without_and_with_the_hole_e": [0.48, -0.22], "species'_gain_of_bader_electrons_with_the_hole": 1.08, "range_of_the_like_atoms'_initial-state_shifts_from_this_one_eV": [0.0, 0.12], "correction_for_the_hole's_images_already_included_eV": 0.0}}, {"line": "C 1s", "atom": "C4", "which_is": "C in Ru(dmbd)(CO)3, bonded to 2 H, C and Ru", "atoms_like_it_with_itself": 2, "bond_lengths_ang": {"H": [1.08, 1.08], "C": [1.43], "Ru": [2.2]}, "height_over_the_clean_face's_outermost_heavy_atom_ang": 2.9, "binding_energy_eV": {"r²SCAN": 283.67, "RPBE": 283.75, "PBEsol": 283.83}, "shifts": [{"from": "free Ru(dmbd)(CO)3's C bonded to 2 H, C and Ru", "eV": {"r²SCAN": -0.94, "RPBE": -0.99, "PBEsol": -0.83}, "initial-state_part_in_r²SCAN_eV": 1.01, "final-state_part_in_r²SCAN_eV": -1.95}], "in_r²SCAN": {"bader_charge_without_and_with_the_hole_e": [-0.17, -1.18], "species'_gain_of_bader_electrons_with_the_hole": 0.81, "correction_for_the_hole's_images_already_included_eV": -0.05}}, {"line": "C 1s", "atom": "C5", "which_is": "C in Ru(dmbd)(CO)3, bonded to 3 C and Ru", "atoms_like_it_with_itself": 2, "bond_lengths_ang": {"C": [1.43, 1.43, 1.5], "Ru": [2.22]}, "height_over_the_clean_face's_outermost_heavy_atom_ang": 3.3, "binding_energy_eV": {"r²SCAN": 284.82, "RPBE": 284.84, "PBEsol": 284.97}, "shifts": [{"from": "free Ru(dmbd)(CO)3's C bonded to 3 C and Ru", "eV": {"r²SCAN": -0.99, "RPBE": -1.03, "PBEsol": -0.88}, "initial-state_part_in_r²SCAN_eV": 0.9, "final-state_part_in_r²SCAN_eV": -1.89}], "in_r²SCAN": {"bader_charge_without_and_with_the_hole_e": [-0.1, -1.2], "species'_gain_of_bader_electrons_with_the_hole": 0.83, "correction_for_the_hole's_images_already_included_eV": -0.06}}, {"line": "C 1s", "atom": "C6", "which_is": "C in Ru(dmbd)(CO)3, bonded to 3 H and C", "atoms_like_it_with_itself": 2, "bond_lengths_ang": {"H": [1.09, 1.09, 1.09], "C": [1.5]}, "height_over_the_clean_face's_outermost_heavy_atom_ang": 3.6, "doubt": "With a hole in every cell the work function is under 2 eV, so the species probably draws too many electrons. In one such test, putting the holes twice as far apart cut those by 30%, and the line by 0.11 eV.", "binding_energy_eV": {"r²SCAN": 284.92, "RPBE": 285.0, "PBEsol": 284.94}, "shifts": [{"from": "free Ru(dmbd)(CO)3's C bonded to 3 H and C", "eV": {"r²SCAN": -0.79, "RPBE": -0.81, "PBEsol": -0.67}, "initial-state_part_in_r²SCAN_eV": 0.63, "final-state_part_in_r²SCAN_eV": -1.42}], "in_r²SCAN": {"bader_charge_without_and_with_the_hole_e": [-0.02, -1.12], "species'_gain_of_bader_electrons_with_the_hole": 0.72, "correction_for_the_hole's_images_already_included_eV": -0.2}}, {"line": "Ru 3d5/2", "atom": "Ru7", "which_is": "surface Ru bonded to O and 9 Ru, and to 2 C and Ru of the species", "atoms_like_it_with_itself": 3, "bond_lengths_ang": {"O": [2.04], "Ru": "2.69 to 2.81", "species C": [2.22, 2.27], "species Ru": [2.72]}, "height_over_the_clean_face's_outermost_heavy_atom_ang": -1.0, "binding_energy_eV": {"r²SCAN": 280.19, "RPBE": 280.2, "PBEsol": 280.2}, "shifts": [{"from": "the substrate's own line", "eV": {"r²SCAN": 0.2, "RPBE": 0.2, "PBEsol": 0.21}, "initial-state_part_in_r²SCAN_eV": 0.22, "final-state_part_in_r²SCAN_eV": -0.02}], "in_r²SCAN": {"bader_charge_without_and_with_the_hole_e": [0.35, 0.03], "correction_for_the_hole's_images_already_included_eV": 0.0}}, {"line": "Ru 3d5/2", "atom": "Ru8", "which_is": "surface Ru bonded to 9 Ru, and to O and C of the species", "atoms_like_it_with_itself": 3, "bond_lengths_ang": {"Ru": "2.55 to 2.75", "species O": [2.14], "species C": [2.17]}, "height_over_the_clean_face's_outermost_heavy_atom_ang": -1.2, "binding_energy_eV": {"r²SCAN": 279.83, "RPBE": 279.85, "PBEsol": 279.85}, "shifts": [{"from": "the substrate's own line", "eV": {"r²SCAN": -0.16, "RPBE": -0.15, "PBEsol": -0.14}, "initial-state_part_in_r²SCAN_eV": -0.15, "final-state_part_in_r²SCAN_eV": -0.01}], "in_r²SCAN": {"bader_charge_without_and_with_the_hole_e": [0.19, -0.12], "correction_for_the_hole's_images_already_included_eV": 0.0}}], "agreement_of_the_functionals": {"shifts_whose_sign_they_agree_on": 9, "shifts_whose_sign_they_disagree_on": 0, "their_mean_span": "0.15 eV, or 13% of the shifts' mean size"}, "clean_face's_top_atoms'_binding_energies_in_r²SCAN_eV": ["O bonded to 3 Ru, 0.0 Å deep: 530.12", "Ru bonded to O and 9 Ru, 1.1 Å deep: 280.10", "Ru bonded to 9 Ru, 1.2 Å deep: 279.49", "Ru bonded to 12 Ru, 3.2 Å deep: 280.20"], "structure": {"about": "In Å, with z along the outward normal. The atoms with lines are numbered, and the rest of the species and the slab's nearest atoms follow.", "cell_ang": [[10.788, 0.0, 0.0], [-5.394, 9.343, 0.0], [0.0, 0.0, 23.0]], "atoms": ["Ru1 0.00 0.00 0.00", "O2 0.00 2.99 -0.39", "C3 -0.04 1.82 -0.82", "C4 -0.14 -1.47 1.63", "C5 -0.88 -0.31 2.02", "C6 -2.34 -0.36 2.35", "Ru7 -0.03 -1.54 -2.24", "Ru8 -2.77 -1.56 -2.52", "C 1.22 0.84 1.63", "C -0.15 0.92 2.02", "C -0.83 2.22 2.35", "H 1.72 1.78 1.40", "H 1.86 0.05 1.98", "H -0.20 3.06 2.10", "H -1.78 2.33 1.83", "H -1.03 2.24 3.42", "H -2.91 0.41 1.82", "H -2.46 -0.19 3.42", "H -2.76 -1.33 2.10", "H -0.70 -2.37 1.41", "H 0.87 -1.64 1.98", "C -1.60 -0.88 -0.82", "O -2.59 -1.49 -0.39", "C 1.56 -0.90 -0.75", "O 2.57 -1.49 -0.36", "O -0.03 -3.31 -1.23", "Ru -0.03 3.18 -2.52", "Ru 2.70 -1.56 -2.51", "Ru -1.40 0.81 -2.21", "Ru 1.32 0.79 -2.24", "Ru -2.73 -3.12 -4.53", "Ru -4.10 -0.74 -4.53", "Ru -1.33 -0.74 -4.50", "Ru -4.00 -3.92 -2.45", "Ru -5.43 -1.45 -2.45", "Ru 1.27 -0.73 -4.49", "Ru -1.45 -3.94 -2.45", "Ru -4.17 0.77 -2.44", "Ru -0.03 -3.09 -4.56", "Ru 1.39 -3.94 -2.44", "O -7.94 1.69 -1.23", "O 2.45 -7.65 -1.21", "O -5.42 -3.10 -1.31", "Ru -2.70 -6.11 -2.45", "Ru -6.68 0.77 -2.44", "Ru 2.64 -6.11 -2.44", "Ru 3.94 -3.92 -2.45"]}, "run_times": ["the ground state of a slab in VASP, in PBEsol and then RPBE and then r²SCAN (91 atoms): 2,158 s on 16 vCPUs (AMD EPYC).", "a core hole of a slab in VASP, in PBEsol and then RPBE and then r²SCAN, 8 runs (91 atoms): 1,688 to 2,889 s each on 16 vCPUs (AMD EPYC, Intel Xeon)."]}